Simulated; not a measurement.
{"formula": "Zr2Cr4Fe3C3", "space_group": "C2/c", "property": "plasma frequency and Fermi velocity", "method": {"name": "r²SCAN", "program": "The DFT code and BoltzTraP2 26.3.1", "known_error": "In our tests on 28 metals, its plasma frequencies missed the measured ones by 13% in the median and were mostly too high, most of all in the magnets Fe and FeSn, at 1.7 and 2.6 times the measured."}, "notes": ["BoltzTraP2 interpolated the bands from 1587 irreducible k-points. The sums over the Fermi surface are at 300 K, without spin–orbit coupling. The plasma frequency is Drude's, unscreened. All electrons are taken to have one mean free path λ, which isn't calculated. Correlations that make electrons heavier are left out.", "These are the figures of the magnetic order that is given, and can change much with that order.", "The remaining notes are on the crystal's structure and ground state.", "r²SCAN puts the magnetic metals Cr, Fe and Co too low in energy beside many of their compounds, so one that has been made can seem unstable, most of all where that element is among its competing phases.", "r²SCAN can give a metal moments that are too large, or that the real one lacks, and can choose the wrong order."], "structure": {"cell": {"a": 8.824, "b": 5.098, "c": 13.064, "beta": 103.31}, "sites": [["Zr", "8f", 0.0404, 0.0814, 0.8797], ["Cr", "8f", 0.1092, 0.4068, 0.0781], ["Cr", "8f", 0.2287, 0.42, 0.4218], ["Fe", "4e", 0, 0.4215, 0.25], ["Fe", "8f", 0.2478, 0.1622, 0.2507], ["C", "4c", 0.25, 0.25, 0], ["C", "8f", 0.0869, 0.2606, 0.5]], "relaxed_in": "r²SCAN", "starting_structure": "a calculated one from the Open Quantum Materials Database"}, "values": {"plasma_frequency_eV": 1.99, "rms_fermi_velocity_1e5_m_per_s": 1.91, "resistivity_times_mean_free_path_1e-16_ohm_m2": 25.0, "lowest_plasma_frequency_eV": 1.81, "highest_plasma_frequency_eV": 2.19, "resistivity_times_mean_free_path_along_best_axis_1e-16_ohm_m2": 20.6, "resistivity_times_mean_free_path_along_worst_axis_1e-16_ohm_m2": 31.4, "spin_polarisation_of_current_percent": 2}, "ground_state": {"method": "r²SCAN", "program": "dft", "energy_above_hull_meV_per_atom": 141, "magnetic_order": "ferromagnetic"}, "notes_on_the_results": {"notes": ["The plasma frequency is 2.19 eV at 3° from the normal to the bc plane, 1.96 along b and 1.81 at 3° from c, with a root mean square of 1.99.", "The resistivity times λ is 20.6 × 10⁻¹⁶ Ω m² at 2° from the normal to the bc plane, 25.3 along b and 31.4 at 2° from c, with a harmonic mean of 25.0.", "The mean plasma frequency is 1.43 eV for the majority spin and 1.39 eV for the minority spin, which add in squares. In these sums the two spins have 0.31 and 0.18 states per eV and atom, with root-mean-square velocities of 1.72 and 2.19 × 10⁵ m/s. With one relaxation time, the current's spin polarisation is 2%, in favour of the majority spin."]}, "run_times": {"this_property": ["r²SCAN single point with band energies, 16 runs (24 atoms, 336 k-points, spin-polarised): from 65 s (bands at 86 k-points) to 4.0 min (bands at 265 k-points) on 16 vCPUs, summing to 38 min.", "BoltzTraP2, band interpolation and Boltzmann transport, 4 runs (24 atoms, 23 bands): from 7 s (86 irreducible k-points) to 14 s (1,587 irreducible k-points) on 4 vCPUs (AMD EPYC), summing to 38 s.", "Together these used 10 vCPU-hours."]}}